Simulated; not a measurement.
{"formula": "Ti3AuZn2", "space_group": "P4/mmm", "property": "relaxed structure and formation energy", "method": {"name": "r²SCAN", "program": "our DFT code", "known_error": "On alloys and other crystals with few anions or none in our tests, it missed measured formation enthalpies by 0.05 eV per atom and volumes by 1.5% on average. Its competing phases and elements may have used any of our builds. Put on one zero, their energies agreed within 0.13 meV per atom in nine of ten, but about one magnetic run in fifty ended in another state."}, "notes": ["A learned potential took the relaxation's first steps, and DFT finished it. No distortion of lower symmetry was looked for, except any that an order of spins or orbitals brings, so the crystal may be unstable against one.", "The values with spin–orbit coupling rest on a further run, with no atom moved and the spins started along c. All the others leave it out. In our tests on six compounds, our DFT code and VASP differed by 0.01 eV per atom on average in the coupling's effect on the formation energy.", "The hull is built from a list of measured and predicted phases of these elements, in the same method. Most of those were relaxed by a learned potential and then loosely by DFT, which in a few left the potential's cell as it was.", "In our tests the cohesive energies of 22 transition metals missed by 0.4 eV per atom on average, and a compound carries its elements' errors in proportion.", "The states at the Fermi level are averaged over about 0.1 eV.", "A label such as Ti1 counts that element's sites, in the structure's order.", "The formation energy is relative to ω-Ti (lower in r²SCAN than its usual form), fcc Au and hcp Zn.", "Our list of phases has no other structure of this formula, so none was compared.", "r²SCAN can give a metal moments that are too large, or that the real one lacks, and can choose the wrong order."], "caution": "Some of these results are doubtful; see the notes after them.", "values": {"formation_energy_eV_per_atom": -0.313, "energy_above_hull_meV_per_atom": 41, "cohesive_energy_eV_per_atom": 3.72, "band_gap_eV": 0.0, "states_at_fermi_level_per_eV_per_atom": 0.52, "unenhanced_sommerfeld_coefficient_mJ_per_K2_per_mol_of_atoms": 1.23, "density_g_per_cm3": 8.2, "volume_Å3_per_atom": 15.9, "magnetic_order": "antiferromagnetic", "kind_of_order_is_decided_in_this_method": false, "net_moment_μB_per_formula_unit": 0.0, "formation_energy_with_spin_orbit_eV_per_atom": -0.326, "band_gap_with_spin_orbit_eV": 0.0, "states_at_fermi_level_with_spin_orbit_per_eV_per_atom": 0.52, "dimensions_of_bonding": 3, "is_polar": false, "nearest_neighbours_Å": {"Ti–Zn": 2.77, "Au–Au": 2.86}, "neighbours": {"Ti1": "8 Zn at 2.78 Å and 4 Ti at 2.86 Å [cuboctahedron]", "Ti2": "4 Zn at 2.77 Å, 4 Ti at 2.86 Å and 4 Au at 2.87 Å [cuboctahedron]", "Au": "4 Au at 2.86 Å and 8 Ti at 2.87 Å [cuboctahedron]", "Zn": "8 Ti (4 at 2.77 and 4 at 2.78 Å) and 4 Zn at 2.86 Å [cuboctahedron]"}, "shortest_distances_of_other_pairs_Å": {"Au–Zn": 3.93}, "lowest_mixture_of_other_formulas": [{"formula": "TiZn2", "space_group": "P6_3/mmc", "share_of_atoms": 0.5, "formation_energy_eV_per_atom": -0.29, "structure_is_from": "the Materials Project"}, {"formula": "Ti3Au", "space_group": "Pm-3n", "share_of_atoms": 0.333, "formation_energy_eV_per_atom": -0.387, "structure_is_from": "the Materials Project"}, {"formula": "TiAu", "space_group": "Pmma", "share_of_atoms": 0.167, "formation_energy_eV_per_atom": -0.478, "structure_is_from": "the Materials Project"}], "energy_above_that_mixture_meV_per_atom": 41}, "structure": {"cell": {"a": 2.858, "c": 11.683}, "sites": [["Ti", "1a", 0, 0, 0], ["Ti", "2g", 0, 0, 0.3255], ["Au", "1d", 0.5, 0.5, 0.5], ["Zn", "2h", 0.5, 0.5, 0.1635]], "relaxed_in": "r²SCAN", "before_relaxation": {"source": "a calculated one from the Alexandria database", "space_group": "P4/mmm", "cell": {"a": 2.908, "c": 11.483}, "sites": [["Ti", "1a", 0, 0, 0], ["Ti", "2g", 0, 0, 0.3257], ["Au", "1d", 0.5, 0.5, 0.5], ["Zn", "2h", 0.5, 0.5, 0.1634]]}}, "notes_on_the_results": {"notes": ["The magnetic order is undecided, since the lowest states are too close to rank with confidence."]}, "run_times": {"relaxation_and_ground_state": ["The learned potential PET-MAD, first guess at the structure, which DFT may not use (6 atoms): 9 s on 4 vCPUs (AMD EPYC).", "Our DFT code, r²SCAN single point, 15 runs: from 7 s (6 atoms, 98 k-points, spin-polarised) to 41 s (12 atoms, 256 k-points, spin-polarised, light settings) on 4 vCPUs (AMD EPYC), summing to 5.4 min.", "Our DFT code, r²SCAN single point, 5 runs (12 atoms, spin-polarised): from 10 s (256 k-points, light settings) to 16 s (576 k-points) on 16 vCPUs (AMD EPYC), summing to 62 s.", "Our DFT code, r²SCAN relaxation, 6 runs (spin-polarised): from 13 s (6 atoms, 392 k-points, 6 steps) to 34 s (12 atoms, 576 k-points, 5 steps) on 16 vCPUs (AMD EPYC), summing to 1.9 min.", "Our DFT code, r²SCAN single point (12 atoms, 256 k-points, spin-polarised, light settings): 4.0 min on 4 vCPUs (AMD EPYC).", "Our DFT code, r²SCAN single point with band energies (12 atoms, 576 k-points, bands at 126 k-points, spin-polarised): 31 s on 16 vCPUs (AMD EPYC).", "Our DFT code, r²SCAN single point with density of states (12 atoms, 98 k-points, 784-point k-mesh for the density of states, spin-polarised): 14 s on 16 vCPUs (AMD EPYC).", "Our DFT code, r²SCAN+SOC single point with density of states (12 atoms, 98 k-points, 784-point k-mesh for the density of states): 39 s on 16 vCPUs (AMD EPYC).", "Together these used 1.8 vCPU-hours."]}}